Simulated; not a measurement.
{"formula": "La2Ag3SnSe6", "space_group": "C2/m", "property": "relaxed structure and formation energy", "method": {"name": "r²SCAN+rVV10", "program": "dft"}, "notes": ["A learned potential took the relaxation's first steps, and DFT finished it. No distortion of lower symmetry was looked for, except any that an order of spins or orbitals brings, so the crystal may be unstable against one.", "The values with spin–orbit coupling rest on a further run, with no atom moved. All the others leave it out.", "The hull is built from a list of measured and predicted phases of these elements, in the same method. Most of those were relaxed by a learned potential and then loosely by DFT, which in a few left the potential's cell as it was.", "In our tests the cohesive energies of 22 transition metals missed by 0.4 eV per atom on average, and a compound carries its elements' errors in proportion.", "The states at the Fermi level are averaged over about 0.1 eV.", "A label such as Ag1 counts that element's sites, in the structure's order.", "Our list of phases has no other structure of this formula, so none was compared."], "values": {"formation_energy_eV_per_atom": -1.053, "energy_above_hull_meV_per_atom": 102, "cohesive_energy_eV_per_atom": 4.19, "band_gap_eV": 0.0, "states_at_fermi_level_per_eV_per_atom": 0.37, "unenhanced_sommerfeld_coefficient_mJ_per_K2_per_mol_of_atoms": 0.87, "density_g_per_cm3": 6.7, "volume_Å3_per_atom": 24.67, "magnetic_order": "none", "formation_energy_with_spin_orbit_eV_per_atom": -1.049, "band_gap_with_spin_orbit_eV": 0.0, "states_at_fermi_level_with_spin_orbit_per_eV_per_atom": 0.37, "dimensions_of_bonding": 3, "is_polar": false, "nearest_neighbours_Å": {"Ag–Se": 2.83, "Sn–Se": 2.87, "La–Se": 2.98}, "neighbours": {"Ag1 and Ag2": "6 Se at 2.83 to 2.95 Å [AgSe₆ octahedron, angles 83 to 102°]", "La": "6 Se at 2.98 to 3.01 Å [LaSe₆ octahedron, angles 85 to 96°]", "Sn": "6 Se (2 at 2.87 and 4 at 2.92 Å) [SnSe₆ octahedron, angles 86 to 94°]", "Se1": "3 Ag (2 at 2.83 and 1 at 2.86 Å) and 3 La (2 at 2.99 and 1 at 3.01 Å)", "Se2": "1 Sn at 2.87 Å, 3 Ag (1 at 2.87 and 2 at 2.89 Å) and 2 La at 2.98 Å", "Se3": "2 Sn at 2.92 Å, 3 Ag (2 at 2.92 and 1 at 2.95 Å) and 1 La at 3.00 Å"}, "shortest_distances_of_other_pairs_Å": {"Ag–La": 3.79, "Ag–Sn": 3.98}, "lowest_mixture_of_other_formulas": [{"formula": "La3AgSnSe7", "space_group": "P6_3", "share_of_atoms": 0.667, "formation_energy_eV_per_atom": -1.641, "structure_is_from": "the Materials Project"}, {"formula": "Ag2Se", "space_group": "P2_12_12_1", "share_of_atoms": 0.167, "formation_energy_eV_per_atom": -0.125, "structure_is_from": "the Materials Project"}, {"formula": "AgSnSe2", "space_group": "R-3m", "share_of_atoms": 0.111, "formation_energy_eV_per_atom": -0.357, "structure_is_from": "the Materials Project"}, {"formula": "Ag", "share_of_atoms": 0.056}], "energy_above_that_mixture_meV_per_atom": 102}, "structure": {"cell": {"a": 17.579, "b": 4.263, "c": 7.964, "beta": 97.14}, "sites": [["Ag", "2a", 0, 0, 0], ["Ag", "4i", 0.3252, 0, 0.6827], ["La", "4i", 0.3344, 0, 0.1804], ["Sn", "2c", 0, 0, 0.5], ["Se", "4i", 0.1633, 0, 0.0814], ["Se", "4i", 0.1646, 0, 0.5582], ["Se", "4i", 0.494, 0, 0.7483]], "relaxed_in": "r²SCAN+rVV10", "before_relaxation": {"source": "a calculated one from the Alexandria database", "space_group": "C2/m", "cell": {"a": 17.809, "b": 4.3, "c": 8.035, "beta": 97.35}, "sites": [["Ag", "2a", 0, 0, 0], ["Ag", "4i", 0.3241, 0, 0.684], ["La", "4i", 0.3348, 0, 0.1794], ["Sn", "2c", 0, 0, 0.5], ["Se", "4i", 0.1648, 0, 0.0811], ["Se", "4i", 0.1648, 0, 0.5614], ["Se", "4i", 0.494, 0, 0.7505]]}}, "notes_on_the_results": {"notes": ["Through its 6 Se, Ag1 shares edges with 6 Ag, 4 La and 2 Sn, and corners with 2 La and 4 Sn. Through its 6 Se, Ag2 shares edges with 6 Ag, 4 La and 2 Sn, and corners with 5 La and 1 Sn. Through its 6 Se, La shares edges with 6 Ag, 4 La and 2 Sn, and corners with 6 Ag. Through its 6 Se, Sn shares edges with 6 Ag, 4 La and 2 Sn, and corners with 6 Ag.", "The formation energy is relative to fcc Ag, double hcp La, grey Sn and trigonal Se.", "No lower state came from starting with parallel spins.", "Its Fermi level lies about 0.6 eV below a gap of about 0.9 eV, with 1 hole between them for every 12 atoms."], "on_the_method": {"known_error": "On compounds with a large volume per atom in our tests, it missed measured formation enthalpies by 0.06 eV per atom and volumes by 1.7% on average. Its competing phases and elements may have used any of our builds. Put on one zero, their energies agreed within 0.13 meV per atom in nine of ten, but about one magnetic run in fifty ended in another state."}}, "run_times": {"relaxation_and_ground_state": ["The learned potential PET-MAD, first guess at the structure, which DFT may not use (12 atoms): 12 s on 4 vCPUs (AMD EPYC).", "r²SCAN+rVV10 single point (12 atoms, 36 k-points, spin-polarised): 31 s on 4 vCPUs (Intel Xeon).", "r²SCAN+rVV10 single point, 4 runs (12 atoms): from 9 s (120 k-points, light settings) to 32 s (360 k-points) on 16 vCPUs (Intel Xeon), summing to 69 s.", "r²SCAN+rVV10 relaxation (12 atoms, 150 k-points, 6 steps): 23 s on 16 vCPUs (Intel Xeon).", "r²SCAN+rVV10 single point with band energies (12 atoms, 162 k-points, bands at 225 k-points): 32 s on 16 vCPUs (Intel Xeon).", "r²SCAN+rVV10 single point with density of states (12 atoms, 80 k-points, 640-point k-mesh for the density of states): 44 s on 16 vCPUs (Intel Xeon).", "r²SCAN+rVV10+SOC single point with density of states (12 atoms, 80 k-points, 640-point k-mesh for the density of states): 2.1 min on 16 vCPUs (Intel Xeon).", "Together these used 81 vCPU-minutes."]}}